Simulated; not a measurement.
{"formula": "Co2Zn11", "space_group": "I-43m", "property": "Bader charges", "method": {"name": "r²SCAN, with Bader's analysis of the density", "program": "our DFT code", "known_error": "In our tests on over 100 crystals, our DFT code's and VASP's mean charges of an element differed by 0.01 e in the median, and by about 0.3 e at most, in perchlorates, where our DFT code's match a calculation with all the electrons."}, "notes": ["A Bader charge is not an oxidation state: in a salt it's usually smaller, and in an alloy it also counts how the atoms share the space.", "Our own script averages the atoms' charges, and gives any maximum of the density on a bond between two like atoms of a non-metal or metalloid to those atoms.", "Electrons between the atoms, as in an electride, count as an atom's unless the density has a maximum there.", "The remaining notes are on the crystal's structure and ground state.", "r²SCAN can give a metal moments that are too large, or that the real one lacks, and can choose the wrong order."], "values": {"mean_charges_e": {"Co": -0.32, "Zn": 0.06}, "mean_basin_volumes_Å3": {"Co": 12.8, "Zn": 13.3}}, "structure": {"cell": {"a": 8.837}, "sites": [["Co", "8c", 0.1727, 0.1727, 0.1727], ["Zn", "8c", 0.3964, 0.3964, 0.3964], ["Zn", "12e", 0.3552, 0, 0], ["Zn", "24g", 0.1949, 0.1949, 0.4524]], "relaxed_in": "r²SCAN", "starting_structure": "a measured one from the Crystallography Open Database"}, "ground_state": {"method": "r²SCAN", "program": "our DFT code", "energy_above_hull_meV_per_atom": 0, "magnetic_order": "ferromagnetic"}, "run_times": {"this_property": ["Our DFT code, r²SCAN single point with Bader charges (26 atoms, 256 k-points, spin-polarised): 87 s on 16 vCPUs (AMD EPYC)."]}}